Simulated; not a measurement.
{"formula": "La2NiRh3Ga4", "space_group": "P-4m2", "property": "plasma frequency and Fermi velocity", "method": {"name": "r²SCAN", "program": "The DFT code and BoltzTraP2 26.3.1", "known_error": "In our tests on 28 metals, its plasma frequencies missed the measured ones by 13% in the median and were mostly too high, most of all in the magnets Fe and FeSn, at 1.7 and 2.6 times the measured."}, "notes": ["BoltzTraP2 interpolated the bands from 126 irreducible k-points. The sums over the Fermi surface are at 300 K, without spin–orbit coupling. The plasma frequency is Drude's, unscreened. All electrons are taken to have one mean free path λ, which isn't calculated. Correlations that make electrons heavier are left out.", "These are the figures of the magnetic order that is given, and can change much with that order."], "caution": "The crystal's structure or ground state is in some doubt; see the notes after the results.", "structure": {"cell": {"a": 4.262, "c": 10.191}, "sites": [["La", "2g", 0, 0.5, 0.2432], ["Ni", "1a", 0, 0, 0], ["Rh", "1b", 0.5, 0.5, 0], ["Rh", "2g", 0, 0.5, 0.6316], ["Ga", "1c", 0.5, 0.5, 0.5], ["Ga", "1d", 0, 0, 0.5], ["Ga", "2g", 0, 0.5, 0.8804]], "relaxed_in": "r²SCAN", "starting_structure": "a calculated one from the Alexandria database"}, "values": {"plasma_frequency_eV": 4.09, "rms_fermi_velocity_1e5_m_per_s": 4.47, "resistivity_times_mean_free_path_1e-16_ohm_m2": 13.9, "lowest_plasma_frequency_eV": 3.02, "highest_plasma_frequency_eV": 4.54, "resistivity_times_mean_free_path_along_best_axis_1e-16_ohm_m2": 11.0, "resistivity_times_mean_free_path_along_worst_axis_1e-16_ohm_m2": 28.9, "spin_polarisation_of_current_percent": 5}, "ground_state": {"method": "r²SCAN", "program": "dft", "energy_above_hull_meV_per_atom": 40, "magnetic_order": "ferromagnetic", "kind_of_order_is_decided_in_this_method": false}, "notes_on_the_results": {"notes": ["The plasma frequency is 4.54 eV in the ab plane and 3.02 along c, with a root mean square of 4.09.", "The resistivity times λ is 11.0 × 10⁻¹⁶ Ω m² in the ab plane and 28.9 along c, with a harmonic mean of 13.9.", "The mean plasma frequency is 2.97 eV for the majority spin and 2.82 eV for the minority spin, which add in squares. In these sums the two spins have 0.34 and 0.25 states per eV and atom, with root-mean-square velocities of 4.28 and 4.70 × 10⁵ m/s. With one relaxation time, the current's spin polarisation is 5%, in favour of the majority spin.", "The remaining notes are on the crystal's structure and ground state.", "The magnetic order is undecided, since the lowest states are too close to rank with confidence. DFT often gives a metal weak moments that the real one lacks, so this one's may not be real."]}, "run_times": {"this_property": ["r²SCAN single point with band energies, 3 runs (10 atoms, 486 k-points, spin-polarised): from 23 s (bands at 50 k-points) to 67 s (bands at 320 k-points) on 16 vCPUs (AMD EPYC), summing to 2.0 min.", "BoltzTraP2, band interpolation and Boltzmann transport, 2 runs (10 atoms, 21 bands): 6 s (50 irreducible k-points) and 7 s (126 irreducible k-points) on 4 vCPUs (Intel Xeon).", "Together these used 33 vCPU-minutes."]}}